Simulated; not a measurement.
{"formula": "FeIn2TiO6", "space_group": "P1", "property": "orbital make-up of the electronic states", "method": {"name": "r²SCAN+U (U = 2.5 eV on Fe and 1.4 eV on Ti), with Löwdin's projections of the states", "program": "our DFT code", "known_error": "In our tests on eleven compounds of Cr to Ni, VASP's U, which acts on other orbitals than our DFT code's, gave the d states 1 to 9 points more of the valence edge, in one made the lowest empty state another band's, and moved the d states' centre up by up to 0.4 eV and the anion's p down by up to 0.6 in the five where those were compared, while another choice of orbitals often changes a share by 10 to 60% of itself."}, "notes": ["Our DFT code projects the states on free atoms' orbitals, made orthogonal by Löwdin's method, and our own script averages over energy, so counts and shares are approximate.", "A shell's centre is the mean energy of the middle 80% of its filled states, over all its element's atoms, and its marks are the means around their 10% and 90% points. Its count includes its share of the bonds, so a formally empty shell has one too.", "What a shell has below the lowest energy that is counted, as in the 2s bands of N, O and F, is left out, so its count can be short.", "Energies are from the valence-band top, and states are counted down to −12 eV, or −17 for In 5s. A shell may have gaps between its marks, so its centre is a mean and needn't be a level. Weight in a distant band can pull a mark far out, and the centre too.", "The U lowers the filled states of the shell that it acts on and raises the empty ones, so these figures depend on its size.", "The shares of the highest filled and the lowest empty state are means over any states that are degenerate with them. Those within 0.3 eV can differ, since a flatter band nearby can outweigh that state.", "The rest of the states lies in shells that aren't named, such as most elements' outer s, or in no orbital, as between the atoms. At the lowest empty state it is so large that the named shells are a poor description. Most metals' empty p shells aren't projected on, so their neighbours' counts and shares take in part of that weight.", "These states are calculated without spin–orbit coupling, which would split In 5p.", "The remaining notes are on the crystal's structure and ground state.", "In our tests on oxides, the gap in r²SCAN with a U missed measured ones by 0.5 eV on average, and was about as often too wide as too narrow.", "r²SCAN+U can choose the wrong magnetic order, or give one to a crystal that really has none."], "caution": "The crystal's structure or ground state is in some doubt; see the notes after the results.", "structure": {"cell": {"a": 5.312, "b": 5.335, "c": 5.616, "alpha": 91.2, "beta": 117.44, "gamma": 119.47}, "sites": [["Fe", "1a", 0, 0, 0], ["In", "1a", 0.4329, 0.714, 0.1531], ["In", "1a", 0.4328, 0.214, 0.6541], ["Ti", "1a", 0.0067, 0.5009, 0.5163], ["O", "1a", 0.1839, 0.7734, 0.3347], ["O", "1a", 0.1925, 0.8881, 0.8177], ["O", "1a", 0.4959, 0.6149, 0.8104], ["O", "1a", 0.5534, 0.4082, 0.332], ["O", "1a", 0.9224, 0.1402, 0.3225], ["O", "1a", 0.9236, 0.31, 0.8089]], "relaxed_in": "r²SCAN+U (U = 2.5 eV on Fe and 1.4 eV on Ti)", "starting_structure": "a calculated one from the Alexandria database"}, "values": {"filled_shells": {"Fe 3d": {"electrons_per_atom": 6.2, "centre_eV": -3.36, "lower_mark_eV": -5.9, "upper_mark_eV": -0.3}, "In 5s": {"electrons_per_atom": 0.5, "centre_eV": -6.56, "lower_mark_eV": -7.5, "upper_mark_eV": -4.0}, "In 5p": {"electrons_per_atom": 0.7, "centre_eV": -4.96, "lower_mark_eV": -6.4, "upper_mark_eV": -3.1}, "Ti 3d": {"electrons_per_atom": 1.9, "centre_eV": -4.7, "lower_mark_eV": -6.6, "upper_mark_eV": -2.5}, "O 2p": {"electrons_per_atom": 5.0, "centre_eV": -3.92, "lower_mark_eV": -6.2, "upper_mark_eV": -2.1}}, "shares_within_0.3_eV_of_the_valence_band_top_percent": {"Fe 3d": 87, "O 2p": 10, "Ti 3d": 1, "the rest": 1}, "shares_within_0.3_eV_of_the_conduction_band_bottom_percent": {"In 5s": 32, "Ti 3d": 14, "O 2p": 13, "In 5p": 4, "Fe 3d": 1, "the rest": 36}, "shares_of_the_highest_filled_state_percent": {"Fe 3d": 88, "O 2p": 10, "Ti 3d": 1, "the rest": 1}, "shares_of_the_lowest_empty_state_percent": {"In 5s": 37, "O 2p": 12, "Ti 3d": 5, "Fe 3d": 1, "In 5p": 1, "the rest": 45}}, "ground_state": {"method": "r²SCAN+U", "program": "our DFT code", "energy_above_hull_meV_per_atom": 52, "magnetic_order": "antiferromagnetic"}, "notes_on_the_results": {"notes": ["The remaining notes are on the crystal's structure and ground state.", "The electrons with a U may settle in several states, and this is the lowest that a search found in this cell."]}, "run_times": {"this_property": ["Our DFT code, r²SCAN+U single point with density of states (20 atoms, 108 k-points, 864-point k-mesh for the density of states, spin-polarised): 4.0 min on 16 vCPUs (AMD EPYC)."]}}